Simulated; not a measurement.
{"formula": "Pd7In5", "space_group": "C2/m", "property": "Bader charges", "method": {"name": "r²SCAN, with Bader's analysis of the density", "program": "our DFT code", "known_error": "In our tests on over 100 crystals, our DFT code's and VASP's mean charges of an element differed by 0.01 e in the median, and by about 0.3 e at most, in perchlorates, where our DFT code's match a calculation with all the electrons."}, "notes": ["Sites are numbered by element in the order of the structure's list, and are given only where an element's atoms differ by 0.05 e or more.", "A Bader charge is not an oxidation state: in a salt it's usually smaller, and in an alloy it also counts how the atoms share the space.", "Our own script averages the atoms' charges, and gives any maximum of the density on a bond between two like atoms of a non-metal or metalloid to those atoms.", "Electrons between the atoms, as in an electride, count as an atom's unless the density has a maximum there."], "structure": {"cell": {"a": 7.626, "b": 4.602, "c": 12.342, "beta": 100.32}, "sites": [["Pd", "2a", 0, 0, 0], ["Pd", "4i", 0.1803, 0, 0.5832], ["Pd", "4i", 0.253, 0, 0.8351], ["Pd", "4i", 0.4548, 0, 0.2861], ["In", "2d", 0, 0.5, 0.5], ["In", "4i", 0.1153, 0, 0.2939], ["In", "4i", 0.3599, 0, 0.0716]], "relaxed_in": "r²SCAN", "starting_structure": "a calculated one from the Alexandria database"}, "values": {"mean_charges_e": {"Pd": -0.49, "In": 0.68}, "charges_of_unlike_sites_e": {"Pd1": -0.57, "Pd2": -0.41, "Pd3": -0.41, "Pd4": -0.59, "In1": 0.66, "In2": 0.74, "In3": 0.63}, "mean_basin_volumes_Å3": {"Pd": 18.7, "In": 16.5}}, "ground_state": {"method": "r²SCAN", "program": "our DFT code", "energy_above_hull_meV_per_atom": 98, "magnetic_order": "none"}, "run_times": {"this_property": ["Our DFT code, r²SCAN single point with Bader charges (12 atoms, 484 k-points): 30 s on 16 vCPUs (Intel Xeon)."]}}